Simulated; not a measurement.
{"formula": "MgCo8", "space_group": "I4/mmm", "property": "plasma frequency and Fermi velocity", "method": {"name": "r²SCAN", "program": "The DFT code and BoltzTraP2 26.3.1", "known_error": "In our tests on 28 metals, its plasma frequencies missed the measured ones by 13% in the median and were mostly too high, most of all in the magnets Fe and FeSn, at 1.7 and 2.6 times the measured."}, "notes": ["BoltzTraP2 interpolated the bands from 210 irreducible k-points. The sums over the Fermi surface are at 300 K, without spin–orbit coupling. The plasma frequency is Drude's, unscreened. All electrons are taken to have one mean free path λ, which isn't calculated. Correlations that make electrons heavier are left out.", "These are the figures of the magnetic order that is given, and can change much with that order.", "The remaining notes are on the crystal's structure and ground state.", "r²SCAN puts the magnetic metals Cr, Fe and Co too low in energy beside many of their compounds, so one that has been made can seem unstable, most of all where that element is among its competing phases.", "r²SCAN can give a metal moments that are too large, or that the real one lacks, and can choose the wrong order."], "structure": {"cell": {"a": 7.569, "c": 3.585}, "sites": [["Mg", "2a", 0, 0, 0], ["Co", "8h", 0.3232, 0.3232, 0], ["Co", "8i", 0.3418, 0, 0]], "relaxed_in": "r²SCAN", "starting_structure": "a calculated one from the Alexandria database"}, "values": {"plasma_frequency_eV": 5.43, "rms_fermi_velocity_1e5_m_per_s": 4.62, "resistivity_times_mean_free_path_1e-16_ohm_m2": 10.3, "lowest_plasma_frequency_eV": 5.34, "highest_plasma_frequency_eV": 5.6, "resistivity_times_mean_free_path_along_best_axis_1e-16_ohm_m2": 6.8, "resistivity_times_mean_free_path_along_worst_axis_1e-16_ohm_m2": 13.8, "spin_polarisation_of_current_percent": 61}, "ground_state": {"method": "r²SCAN", "program": "dft", "energy_above_hull_meV_per_atom": 74, "magnetic_order": "ferromagnetic"}, "notes_on_the_results": {"notes": ["The plasma frequency is 5.34 eV in the ab plane and 5.60 along c, with a root mean square of 5.43.", "The resistivity times λ is 13.8 × 10⁻¹⁶ Ω m² in the ab plane and 6.80 along c, with a harmonic mean of 10.3.", "The mean plasma frequency is 4.86 eV for the majority spin and 2.41 eV for the minority spin, which add in squares. In these sums the two spins have 0.11 and 0.49 states per eV and atom, with root-mean-square velocities of 9.63 and 2.27 × 10⁵ m/s. With one relaxation time, the current's spin polarisation is 61%, in favour of the majority spin."]}, "run_times": {"this_property": ["r²SCAN single point with band energies, 3 runs (9 atoms, 1,029 k-points, spin-polarised): from 12 s (bands at 78 k-points) to 23 s (bands at 210 k-points) on 16 vCPUs (AMD EPYC), summing to 56 s.", "BoltzTraP2, band interpolation and Boltzmann transport, 2 runs (9 atoms, 15 bands): 30 s (210 irreducible k-points) and 32 s (78 irreducible k-points) on 4 vCPUs (AMD EPYC).", "Together these used 19 vCPU-minutes."]}}